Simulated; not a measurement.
{"material": "amorphous SiO₂/largely crystalline HfO₂ with an oxide layer of 75% Lu and 25% Ga", "family": "dipole layers between amorphous silica and largely crystalline hafnia", "design": {"dopant": "Ga", "codopant": "Lu", "share": 75}, "added_cations_1e14_per_cm2": {"Ga": 1.81, "Lu": 5.44}, "method": "Learned potentials made this structure. NEP89 quenched the two films, and PET-MAD relaxed them, and then, with every mass set to 25 u, melted the middle of the stack at 5000 K, held it at 3200 K for 4.5 ps, cooled it to 1400 K in 9 ps and then to 100 K, and relaxed it. r²SCAN at 500 eV (PAW, Γ point, dipole correction) then relaxed it for up to 12 steps, towards 0.12 eV/Å. Atoms tagged 0 stayed where the potentials put them, and those tagged 2 moved as one body. The undoped stacks' and crystalline oxides' values were calculated beforehand in the DFT code, with the same PAW files. A threshold shift is the vacuum step of a blank, which is the same stack with a layer of HfO₂, less this stack's.", "check_against_measurements": "This method missed its check: for six elements, differences between mean shifts were 0.32 V off, where 0.25 was allowed and predicting no change gives 0.44. That supports a large change's direction, and not its size. The other quantities are unchecked. No measured shift was compared for Ga. No measured shift was compared for Lu.", "limits": "There is no silicon channel, gate metal or fixed charge, and the layer was put at the interface by hand. The potentials have no explicit long-range electrostatics. PET-MAD's energies favour large dipoles more than r²SCAN's do, so it probably exaggerates differences between layers. The slab's free faces can set its gap. The melt's height is fixed by an assumed volume for each oxide, which the added thickness mostly repeats.", "note": "This is one small glass. Its step scatters from glass to glass by 0.6 to 1.2 V, depending on the layer, so only the mean of many is a prediction. A state's shares are as the DFT code divides it among the atoms, and another division would give other shares.", "zero_of_the_shifts": "The blank only adds HfO₂ to HfO₂, which should shift nothing, yet its vacuum step lies 0.26 ± 0.05 V from that of the stack with no layer, for an unknown cause. So the zero of these shifts is unsure by about that much, and those from the blank were mostly more negative than the measured ones. This layer's mean shift is negative from the blank and positive from the stack with no layer, so the calculation doesn't show which way it moves a threshold.", "threshold_shift_of_all_cells_V": {"mean": -0.138, "standard_error": 0.07, "cells": 128, "mean_from_the_stack_with_no_layer": 0.127}, "r2SCAN": {"vacuum_step_hafnia_less_silica_eV": -1.444, "slab_gap_eV": 4.296, "highest_filled_state_shares": {"Si": 0.03, "O": 0.9, "Hf": 0.0, "Lu": 0.07, "Ga": 0.0}, "lowest_empty_state_shares": {"Si": 0.0, "O": 0.39, "Hf": 0.61, "Lu": 0.0, "Ga": 0.0}, "threshold_shift_V": -0.34, "largest_force_left_eV_per_angstrom": 0.061, "dopants": {"Ga": {"effective_coordination_number": 4.17, "oxygen_bond_angstrom": 1.916, "share_of_its_oxygens_on_Si": 0.44, "share_of_its_oxygens_on_Hf": 0.44}, "Lu": {"effective_coordination_number": 4.8, "oxygen_bond_angstrom": 2.165, "share_of_its_oxygens_on_Si": 0.52, "share_of_its_oxygens_on_Hf": 0.56}}, "Si_O_Si_bridges": 40, "oxygens_on_one_Si": 16, "O_O_bonds": 0}, "structure_from_the_learned_potentials": {"cell_angstrom": [10.5, 10.5, 29.0], "elements": "Si Si Si O O Si O Si O O O O O Si O Si O Si O O O Si O O Si O O O O O Si Si Si O Si Si O Si O O O O Si O Si O O O O O Si Si O O O Si Si O O O Si O O Si O O O O O O O O O O Hf O Hf Hf Hf O O Hf O O O O O O Hf Hf O Hf Hf O O Hf Hf O O Hf Hf Hf O O O Hf O Hf O Hf Hf O O O O O Hf O O Hf O O O O O O O O O O Hf O O O O O Hf O O Hf O O O Hf O Lu O Lu Ga O O O Lu O Lu O O Ga O O Lu O O Lu", "tags": "01111111100001010101110111110010001100111110011111000000000100001001011121112222112112211221212212122121211122121112112211112121121122212122222111111111111111111111", "positions_angstrom": [[6.223, 4.49, 6.57], [6.263, 4.532, 9.626], [8.353, 2.478, 10.751], [4.664, 2.324, 12.592], [2.357, 4.721, 14.454], [0.958, 5.81, 11.079], [0.712, 4.89, 9.749], [0.798, 5.081, 14.13], [0.469, 5.178, 12.487], [4.187, 0.811, 5.919], [7.568, 8.087, 6.021], [6.368, 3.982, 8.098], [7.666, 4.291, 5.822], [5.687, 2.872, 13.695], [9.73, 7.758, 7.502], [3.616, 1.206, 11.944], [4.166, 2.169, 8.113], [7.793, 0.467, 14.516], [9.373, 4.705, 7.756], [9.068, 2.27, 12.139], [1.078, 9.673, 13.709], [2.508, 9.198, 13.006], [4.89, 8.663, 6.374], [3.653, 10.395, 12.95], [7.288, 8.08, 13.852], [6.843, 6.07, 10.271], [7.702, 7.073, 12.649], [6.629, 9.107, 10.539], [3.679, 10.112, 8.213], [10.27, 10.38, 7.23], [7.264, 10.266, 9.5], [9.988, 9.17, 8.243], [6.169, 7.696, 6.83], [6.127, 0.39, 8.394], [6.156, 7.652, 9.992], [4.123, 5.926, 10.972], [9.416, 6.224, 5.472], [9.2, 7.764, 5.967], [9.404, 3.026, 9.675], [2.569, 5.885, 11.169], [10.373, 9.95, 11.118], [4.694, 6.03, 16.431], [0.882, 8.844, 10.548], [8.571, 9.499, 8.92], [10.389, 3.931, 8.769], [4.623, 7.362, 10.381], [7.668, 1.073, 10.323], [7.085, 3.604, 10.665], [0.354, 7.285, 10.786], [7.523, 9.691, 13.551], [9.216, 4.729, 6.126], [3.746, 9.859, 6.592], [6.428, 7.874, 8.453], [5.076, 3.48, 5.964], [2.205, 9.547, 6.052], [0.645, 10.102, 5.896], [0.906, 2.618, 6.227], [0.977, 9.071, 8.864], [0.717, 1.18, 5.424], [4.693, 4.733, 9.996], [3.995, 2.358, 6.493], [5.842, 6.102, 6.531], [2.51, 2.918, 6.101], [4.596, 0.791, 8.876], [4.309, 0.908, 10.463], [0.59, 2.769, 7.847], [10.373, 3.712, 5.55], [2.272, 8.93, 11.386], [10.183, 8.895, 5.201], [6.67, 4.101, 13.375], [6.694, 1.662, 14.238], [8.053, 3.403, 19.586], [9.788, 4.687, 21.977], [7.463, 0.335, 16.118], [9.963, 2.409, 15.978], [2.861, 9.067, 18.058], [1.039, 0.552, 22.27], [6.288, 8.461, 23.367], [2.784, 3.214, 23.369], [6.288, 9.934, 21.977], [9.807, 5.988, 18.158], [9.819, 2.16, 19.66], [6.288, 1.962, 21.784], [0.963, 0.824, 20.103], [4.59, 0.87, 16.545], [4.536, 1.918, 23.742], [1.038, 1.922, 23.742], [4.509, 0.887, 20.089], [6.147, 2.499, 19.779], [9.788, 3.216, 23.369], [2.789, 9.937, 21.983], [9.73, 7.309, 19.71], [6.285, 3.213, 23.368], [0.425, 6.492, 14.821], [1.038, 7.17, 23.742], [9.791, 8.465, 23.371], [4.501, 10.247, 18.382], [2.788, 1.965, 21.784], [6.088, 8.922, 17.894], [4.538, 0.551, 22.268], [4.536, 5.799, 22.262], [6.235, 2.101, 16.469], [6.291, 7.211, 21.78], [6.98, 6.28, 17.944], [8.034, 1.918, 23.74], [1.079, 10.136, 18.298], [5.883, 3.709, 17.927], [2.806, 2.363, 19.734], [8.039, 7.168, 23.736], [1.037, 5.804, 22.266], [6.357, 7.443, 19.621], [1.034, 4.365, 23.795], [10.383, 9.088, 17.092], [9.34, 0.94, 14.508], [4.683, 6.118, 19.683], [4.536, 4.359, 23.79], [1.095, 4.914, 18.507], [1.019, 6.083, 20.17], [9.794, 1.967, 21.785], [2.789, 8.463, 23.369], [1.067, 3.426, 19.906], [2.679, 1.092, 18.168], [6.354, 1.136, 18.313], [8.197, 0.861, 20.137], [8.036, 4.36, 23.791], [8.032, 6.097, 20.207], [9.79, 9.937, 21.982], [8.185, 8.561, 19.488], [5.796, 7.661, 14.333], [6.287, 4.684, 21.977], [2.831, 7.597, 19.583], [0.907, 8.596, 19.643], [4.539, 7.166, 23.736], [2.787, 7.214, 21.782], [9.798, 7.216, 21.783], [2.583, 6.248, 18.137], [8.037, 5.799, 22.264], [9.85, 0.987, 17.996], [2.785, 4.687, 21.98], [8.038, 0.549, 22.269], [4.54, 9.608, 23.794], [8.036, 9.609, 23.794], [1.04, 9.613, 23.799], [8.148, 4.619, 18.019], [7.986, 3.236, 16.476], [3.894, 6.192, 14.411], [2.094, 1.694, 11.928], [0.203, 0.948, 12.521], [6.74, 5.574, 12.355], [2.876, 3.748, 17.889], [10.133, 3.533, 17.806], [4.856, 5.758, 12.42], [8.057, 10.246, 18.215], [2.974, 7.903, 13.811], [10.376, 8.409, 15.12], [4.441, 3.441, 20.067], [1.204, 1.576, 15.873], [4.36, 5.078, 18.043], [8.2, 7.889, 15.214], [4.598, 8.648, 19.881], [3.043, 2.34, 16.213], [10.386, 3.874, 14.773], [4.921, 3.138, 15.137], [6.267, 7.464, 16.393]]}, "structure_after_r2SCAN": {"cell_angstrom": [10.5, 10.5, 29.0], "elements": "Si Si Si O O Si O Si O O O O O Si O Si O Si O O O Si O O Si O O O O O Si Si Si O Si Si O Si O O O O Si O Si O O O O O Si Si O O O Si Si O O O Si O O Si O O O O O O O O O O Hf O Hf Hf Hf O O Hf O O O O O O Hf Hf O Hf Hf O O Hf Hf O O Hf Hf Hf O O O Hf O Hf O Hf Hf O O O O O Hf O O Hf O O O O O O O O O O Hf O O O O O Hf O O Hf O O O Hf O Lu O Lu Ga O O O Lu O Lu O O Ga O O Lu O O Lu", "tags": "01111111100001010101110111110010001100111110011111000000000100001001011121112222112112211221212212122121211122121112112211112121121122212122222111111111111111111111", "positions_angstrom": [[6.223, 4.49, 6.57], [6.281, 4.513, 9.622], [8.364, 2.461, 10.722], [4.844, 2.437, 12.507], [2.686, 4.872, 14.28], [1.02, 5.833, 11.054], [0.698, 4.913, 9.744], [1.091, 5.099, 14.064], [0.581, 5.214, 12.482], [4.187, 0.811, 5.919], [7.568, 8.087, 6.021], [6.368, 3.982, 8.098], [7.666, 4.291, 5.822], [5.908, 3.045, 13.539], [9.73, 7.758, 7.502], [3.751, 1.326, 11.924], [4.166, 2.169, 8.113], [8.06, 0.655, 14.293], [9.373, 4.705, 7.756], [9.076, 2.268, 12.113], [1.204, 9.795, 13.626], [2.632, 9.317, 12.946], [4.89, 8.663, 6.374], [3.775, 10.508, 12.916], [7.548, 8.302, 13.564], [6.867, 6.07, 10.232], [7.886, 7.26, 12.371], [6.619, 9.12, 10.535], [3.679, 10.112, 8.213], [10.27, 10.38, 7.23], [7.262, 10.267, 9.49], [9.988, 9.17, 8.243], [6.169, 7.696, 6.83], [6.127, 0.39, 8.394], [6.169, 7.667, 9.98], [4.176, 5.932, 10.947], [9.416, 6.224, 5.472], [9.2, 7.764, 5.967], [9.44, 3.0, 9.672], [2.627, 5.888, 11.125], [10.454, 9.997, 11.09], [5.099, 6.238, 16.254], [0.952, 8.876, 10.536], [8.571, 9.499, 8.92], [10.389, 3.931, 8.769], [4.633, 7.36, 10.318], [7.683, 1.058, 10.316], [7.111, 3.566, 10.608], [0.439, 7.322, 10.81], [7.752, 9.915, 13.293], [9.216, 4.729, 6.126], [3.746, 9.859, 6.592], [6.428, 7.874, 8.453], [5.076, 3.48, 5.964], [2.205, 9.547, 6.052], [0.645, 10.102, 5.896], [0.906, 2.618, 6.227], [0.977, 9.071, 8.864], [0.717, 1.18, 5.424], [4.721, 4.708, 10.01], [3.995, 2.358, 6.493], [5.842, 6.102, 6.531], [2.51, 2.918, 6.101], [4.596, 0.791, 8.876], [4.374, 0.938, 10.454], [0.59, 2.769, 7.847], [10.373, 3.712, 5.55], [2.366, 9.0, 11.344], [10.183, 8.895, 5.201], [6.891, 4.278, 13.218], [6.961, 1.862, 14.057], [8.45, 3.64, 19.342], [10.196, 4.935, 21.697], [7.748, 0.485, 15.888], [10.28, 2.382, 15.908], [3.213, 9.315, 17.754], [1.446, 0.8, 21.99], [6.695, 8.708, 23.087], [3.191, 3.461, 23.09], [6.695, 10.182, 21.698], [10.21, 6.212, 17.894], [10.198, 2.417, 19.419], [6.695, 2.209, 21.505], [1.334, 1.056, 19.784], [4.944, 1.044, 16.293], [4.943, 2.165, 23.462], [1.445, 2.17, 23.463], [4.926, 1.132, 19.854], [6.562, 2.716, 19.516], [10.195, 3.463, 23.09], [3.196, 10.185, 21.704], [10.143, 7.591, 19.404], [6.692, 3.46, 23.089], [0.614, 6.418, 14.869], [1.445, 7.418, 23.463], [10.198, 8.712, 23.092], [4.883, 10.459, 18.159], [3.196, 2.212, 21.504], [6.482, 9.112, 17.665], [4.945, 0.798, 21.989], [4.943, 6.046, 21.983], [6.575, 2.304, 16.248], [6.698, 7.458, 21.5], [7.433, 6.511, 17.666], [8.441, 2.165, 23.461], [1.45, 10.44, 17.97], [6.302, 3.936, 17.682], [3.224, 2.631, 19.488], [8.446, 7.415, 23.456], [1.444, 6.051, 21.987], [6.756, 7.647, 19.358], [1.441, 4.612, 23.516], [10.539, 9.239, 17.028], [9.628, 1.066, 14.368], [5.09, 6.335, 19.418], [4.944, 4.606, 23.511], [1.479, 5.145, 18.245], [1.419, 6.338, 19.889], [10.201, 2.214, 21.506], [3.196, 8.71, 23.09], [1.475, 3.675, 19.662], [3.146, 1.319, 17.984], [6.714, 1.333, 18.068], [8.565, 1.111, 19.884], [8.443, 4.607, 23.512], [8.448, 6.314, 19.923], [10.198, 10.184, 21.703], [8.543, 8.791, 19.325], [6.07, 7.874, 14.095], [6.694, 4.932, 21.698], [3.176, 7.847, 19.287], [1.312, 8.858, 19.364], [4.946, 7.413, 23.456], [3.194, 7.462, 21.503], [10.206, 7.464, 21.504], [2.951, 6.48, 17.855], [8.444, 6.047, 21.985], [10.124, 1.225, 17.767], [3.192, 4.934, 21.701], [8.445, 0.796, 21.99], [4.947, 9.855, 23.514], [8.444, 9.856, 23.515], [1.447, 9.86, 23.52], [8.564, 4.833, 17.766], [8.39, 3.344, 16.276], [4.142, 6.389, 14.342], [2.243, 1.847, 11.924], [0.327, 1.054, 12.415], [6.876, 5.771, 12.256], [3.266, 3.948, 17.618], [10.52, 3.733, 17.597], [4.977, 5.864, 12.368], [8.42, 10.41, 17.989], [3.065, 8.049, 13.814], [10.684, 8.423, 15.06], [4.859, 3.696, 19.789], [1.505, 1.358, 16.015], [4.767, 5.251, 17.83], [8.523, 8.071, 14.883], [4.952, 8.876, 19.61], [3.324, 2.409, 16.015], [10.922, 3.734, 14.674], [5.193, 3.337, 14.99], [6.661, 7.676, 16.147]]}, "run_times": ["melt and quench of 2 cells with the learned potential PET-MAD, 64 runs (164 atoms): 2,304 to 6,166 s each on 4 vCPUs (AMD EPYC, Intel Xeon).", "r²SCAN relaxation, 128 runs (164 atoms): 111 to 1,505 s each on 16 vCPUs (AMD EPYC, Intel Xeon).", "HSE06 single point, 4 runs (164 atoms): 470 to 1,416 s each on 16 vCPUs (AMD EPYC, Intel Xeon)."]}